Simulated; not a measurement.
{"formula": "Mg5IrPd4", "space_group": "P4/mmm", "property": "orbital make-up of the electronic states", "method": {"name": "r²SCAN, with Löwdin's projections of the states", "program": "our DFT code", "known_error": "In our tests on 61 crystals, our DFT code and VASP agreed within 0.05 eV on a centre and 1 point on a share nine times in ten, but another choice of orbitals often changes a share by 10 to 60% of itself, and typically moves a centre by 0.1 eV, or by 0.3 for an early metal's d and 0.7 for a metal's p."}, "notes": ["Our DFT code projects the states on free atoms' orbitals, made orthogonal by Löwdin's method, and our own script averages over energy, so counts and shares are approximate.", "A shell's centre is the mean energy of the middle 80% of its filled states, over all its element's atoms, and its marks are the means around their 10% and 90% points. Its count includes its share of the bonds, so a formally empty shell has one too.", "Energies are from the Fermi level, and states are counted down to −12 eV. A shell may have gaps between its marks, so its centre is a mean and needn't be a level. Weight in a distant band can pull a mark far out, and the centre too.", "Densities of states are of both spins, and are converged to about 5%, except beside narrow peaks and in dips. Those at the Fermi level are averaged over about 0.1 eV, so beside a steep edge they take in its tail.", "These states are calculated without spin–orbit coupling, which would split Ir 5d."], "caution": "Some of these results are doubtful; see the notes after them.", "values": {"filled_shells": {"Ir 5d": {"electrons_per_atom": 8.7, "centre_eV": -2.04, "lower_mark_eV": -3.9, "upper_mark_eV": -0.8}, "Pd 4d": {"electrons_per_atom": 9.7, "centre_eV": -3.22, "lower_mark_eV": -4.4, "upper_mark_eV": -2.1}}, "states_at_the_fermi_level_per_eV_per_atom": 0.27, "mean_states_per_eV_per_atom_in_ranges_from_the_fermi_level": {"−1.5 to 0 eV": 0.47, "−0.3 to 0 eV": 0.29, "0 to 0.3 eV": 0.26, "0 to 1.5 eV": 0.29}, "shares_at_the_fermi_level_percent": {"Pd 4d": 20, "Ir 5d": 9, "the rest": 71}, "states_at_the_fermi_level_per_eV_per_atom_of_its_element": {"Ir 5d": 0.24, "Pd 4d": 0.14}}, "structure": {"cell": {"a": 3.172, "c": 15.359}, "sites": [["Mg", "1a", 0, 0, 0], ["Mg", "2g", 0, 0, 0.2018], ["Mg", "2g", 0, 0, 0.405], ["Ir", "1d", 0.5, 0.5, 0.5], ["Pd", "2h", 0.5, 0.5, 0.1005], ["Pd", "2h", 0.5, 0.5, 0.3008]], "relaxed_in": "r²SCAN", "starting_structure": "a calculated one from the Alexandria database"}, "ground_state": {"method": "r²SCAN", "program": "our DFT code", "energy_above_hull_meV_per_atom": 8, "magnetic_order": "none"}, "notes_on_the_results": {"notes": ["Within 1.5 eV of the Fermi level the density of states, per eV and atom and averaged over about 0.1 eV, is highest (0.69) at −1.25 eV. Within 1.5 eV of the Fermi level it is lowest (0.25) at +0.25 eV.", "The rest of the states lies in shells that aren't named, such as most elements' outer s, or in no orbital, as between the atoms. At the Fermi level it is so large that the named shells are a poor description. Most metals' empty p shells aren't projected on, so their neighbours' counts and shares take in part of that weight."]}, "run_times": {"this_property": ["Our DFT code, r²SCAN single point with density of states (10 atoms, 363 k-points, 2,205-point k-mesh for the density of states): 15 s on 16 vCPUs (AMD EPYC)."]}}